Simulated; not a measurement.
{"formula": "Cu3Ag", "space_group": "Pm-3m", "property": "electric field gradients and quadrupole couplings", "method": {"name": "r²SCAN", "program": "dft", "known_error": "In our tests on 74 crystals, 83 quadrupole couplings of various elements lay typically 10% from the measured ones, and within 25% four times in five, though small ones can be far off."}, "notes": ["The gradients are for atoms at rest. Vzz is the tensor's principal value of largest size. A coupling is the size of eQVzz/h, for the isotope's tabulated quadrupole moment Q (Stone, IAEA, INDC(NDS)-0833, 2021)."], "caution": "The crystal's structure or ground state is in some doubt; see the notes after the results.", "values": {"sites": {"Cu": {"Vzz_1e21_V_per_m2": 0.5, "asymmetry": 0.0, "Vzz_axis": "along ⟨100⟩", "isotope": "63Cu", "quadrupole_coupling_size_MHz": 2.65, "highest_NQR_line_MHz": 1.32}, "Ag": {"Vzz_1e21_V_per_m2": 0.0}}}, "structure": {"cell": {"a": 3.727}, "sites": [["Cu", "3c", 0, 0.5, 0.5], ["Ag", "1a", 0, 0, 0]], "relaxed_in": "r²SCAN", "starting_structure": "an ordered model of a disordered alloy, made by putting other elements into a structure from the Materials Project or the Crystallography Open Database and relaxing it with the learned potential PET-OMat"}, "ground_state": {"method": "r²SCAN", "program": "dft", "energy_above_hull_meV_per_atom": 101, "magnetic_order": "none"}, "notes_on_the_results": {"notes": ["Among the atoms of Cu, Vzz lies along 3 different directions.", "By Löwdin's projections, Cu's d orbitals hold 9.82 electrons, and dxy + dx²−y² − (dxz + dyz)/2 − dz² is 0.00, with z along the axis of Vzz. These counts move charge from anions to cations, so they compare only between sites with like neighbours, and to about 0.03 electron. A positive imbalance makes Vzz more positive, but uneven p orbitals, which aren't counted, often outweigh it.", "The remaining notes are on the crystal's structure and ground state.", "Another structure of this formula, one from OQMD in space group P4/nmm, lies 43 meV per atom below the crystal."]}, "run_times": {"this_property": ["r²SCAN single point with electric field gradients, 2 runs (4 atoms): 13 s (8,788 k-points) and 24 s (18,522 k-points) on 4 vCPUs (AMD EPYC).", "r²SCAN single point (4 atoms, 4,394 k-points): 10 s on 4 vCPUs (AMD EPYC).", "Together these used 3.1 vCPU-minutes."]}}